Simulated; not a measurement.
{"formula": "C12H10Ho2O16", "space_group": "P-1", "property": "relaxed structure and formation energy", "method": {"name": "r²SCAN+rVV10", "program": "our DFT code", "known_error": "On molecular and organic crystals with hydrogen in our tests, none with a Hubbard U, it put 14 formation energies 0.1 eV per atom below their measured enthalpies, and made volumes 5% too small, on average. Its competing phases and elements may have used one too. Put on one zero, their energies agreed within 0.13 meV per atom in nine of ten, but about one magnetic run in fifty ended in another state."}, "notes": ["The hull is built from a list of measured and predicted phases of these elements, in the same method. Most of those were relaxed by a learned potential and then loosely by DFT, which in a few left the potential's cell as it was.", "The formation energy leaves out zero-point energy, which matters with so much hydrogen.", "An organic compound can lie far above the hull and still keep, since its bonds change only over high barriers.", "The groups are judged by their atoms' distances, and leave out bonds to metals.", "A label such as H1 counts that element's sites, in the structure's order.", "Our list of phases has no other structure of this formula, so none was compared.", "Ho is calculated as trivalent, with its 4f electrons held in the core, so their moment and levels are left out. Its PAW file is pslibrary's, regenerated with an added f projector that was set by agreement with VASP.", "Holding 4f in the core leaves false steps in formation energy from one lanthanide to the next. In our tests against measurement, and relative to La₂O₃, the sesquioxides in plain r²SCAN are bound too weakly by 0.4 eV for each Pr, 0.25 for Nd and 0.1 for Sm, and too strongly by up to 0.1 for Tb to Er and 0.2 for Tm. Gd's and Lu's, with 4f in the valence, are 0.15 and 0.2 too weak on that scale. The steps are smaller in alloys. The energy above the hull mostly cancels these steps. A frozen 4f shell overstates the lanthanides' contraction. In our r²SCAN tests against measured cells, insulators' volumes were typically 2% too large with Pr or Nd and 1 to 2% too small with Dy to Tm, against 0.5% too large with Y, La or Lu.", "The gap in r²SCAN+rVV10 is usually too narrow, but the 4f levels that are left out, above all Pr's and Tb's, can really lie inside a wide gap, and make the real one narrower still."], "structure": {"cell": {"a": 6.009, "b": 8.525, "c": 8.834, "alpha": 110.58, "beta": 111.28, "gamma": 90.95}, "sites": [["Ho", "2i", 0.193, 0.148, 0.3145], ["H", "2i", -0.0153, 0.8385, 0.3999], ["H", "2i", 0.173, 0.7753, 0.5362], ["H", "2i", 0.2834, 0.8647, 0.9704], ["H", "2i", 0.2483, 0.5192, 0.1713], ["H", "2i", 0.3116, 0.7771, 0.7879], ["C", "2i", 0.1805, 0.2054, 0.9366], ["C", "2i", 0.3516, 0.3553, 0.9701], ["C", "2i", 0.3619, 0.5112, 0.0981], ["C", "2i", 0.3876, 0.5358, 0.5102], ["C", "2i", 0.4921, 0.3432, 0.8712], ["C", "2i", 0.4935, 0.8225, 0.2604], ["O", "2i", 0.0225, 0.8223, 0.5105], ["O", "2i", 0.0407, 0.1197, 0.7788], ["O", "2i", 0.1803, 0.1727, 0.0638], ["O", "2i", 0.1981, 0.818, 0.8421], ["O", "2i", 0.191, 0.4382, 0.4283], ["O", "2i", 0.4144, 0.9367, 0.204], ["O", "2i", 0.4532, 0.1667, 0.5855], ["O", "2i", 0.4253, 0.6913, 0.6089]], "relaxed_in": "r²SCAN+rVV10", "before_relaxation": {"source": "a measured one from the Crystallography Open Database", "space_group": "P-1", "cell": {"a": 6.193, "b": 8.578, "c": 8.868, "alpha": 111.03, "beta": 109.97, "gamma": 91.82}, "sites": [["Ho", "2i", 0.1903, 0.1475, 0.3159], ["H", "2i", 0.006, 0.83, 0.415], ["H", "2i", 0.158, 0.785, 0.54], ["H", "2i", 0.246, 0.861, 0.946], ["H", "2i", 0.2701, 0.5219, 0.1625], ["H", "2i", 0.296, 0.77, 0.805], ["C", "2i", 0.1857, 0.2065, 0.9401], ["C", "2i", 0.3534, 0.3563, 0.9712], ["C", "2i", 0.3622, 0.5136, 0.0972], ["C", "2i", 0.3933, 0.5378, 0.5108], ["C", "2i", 0.4935, 0.3413, 0.8727], ["C", "2i", 0.4981, 0.8265, 0.2605], ["O", "2i", 0.0275, 0.8171, 0.5079], ["O", "2i", 0.0509, 0.1192, 0.7844], ["O", "2i", 0.1856, 0.1747, 0.0662], ["O", "2i", 0.1882, 0.8095, 0.8359], ["O", "2i", 0.2036, 0.4422, 0.4379], ["O", "2i", 0.401, 0.9319, 0.2032], ["O", "2i", 0.4259, 0.1539, 0.5837], ["O", "2i", 0.4317, 0.695, 0.6035]]}}, "values": {"formation_energy_eV_per_atom": -1.29, "energy_above_hull_meV_per_atom": 83, "band_gap_eV": 3.63, "gap_is_direct": false, "least_direct_gap_eV": 3.68, "density_g_per_cm3": 3.16, "volume_Å3_per_atom": 9.73, "magnetic_order_without_4f_moments": "none", "covalent_groups_of_non_metals_per_formula_unit": {"H2O": 4, "C10H2O8": 1, "C2O4": 1}, "dimensions_of_bonding": 3, "is_polar": false, "nearest_neighbours_Å": {"H–O": 0.97, "H–C": 1.09, "C–O": 1.24, "C–C": 1.39, "Ho–O": 2.27}, "neighbours": {"Ho": "8 O at 2.27 to 2.40 Å [HoO₈ triangular dodecahedron]", "H1 and H2": "1 O at 0.98 Å, facing 1 O at 1.69 to 1.70 Å (O–H···O 171 to 172°)", "H3 and H5": "1 O at 0.97 to 0.98 Å, facing 1 O at 1.78 to 1.87 Å (O–H···O 158 to 174°)", "H4": "1 C at 1.09 Å", "C1, C4 and C6": "2 O at 1.24 to 1.27 Å (124 to 127° apart) and 1 C at 1.50 to 1.53 Å", "C2 and C5": "3 C at 1.39 to 1.51 Å", "C3": "1 H at 1.09 Å and 2 C at 1.39 Å (C–C–C 121°)", "O1 and O4": "2 H at 0.97 to 0.98 Å (108 to 110° apart) and 1 Ho at 2.31 to 2.34 Å", "O2, O3, O5, O6, O7 and O8": "1 C at 1.24 to 1.27 Å and 1 Ho at 2.27 to 2.40 Å"}, "lowest_mixture_of_other_formulas": [{"formula": "H2O", "space_group": "R-3", "share_of_atoms": 0.375, "formation_energy_eV_per_atom": -1.067, "structure_is_from": "the Materials Project"}, {"formula": "Ho2(CO3)3", "space_group": "I2_13", "share_of_atoms": 0.35, "formation_energy_eV_per_atom": -2.484, "structure_is_by_analogy": true}, {"formula": "C", "share_of_atoms": 0.2}, {"formula": "CO2", "space_group": "Pa-3", "share_of_atoms": 0.075, "formation_energy_eV_per_atom": -1.384, "structure_is_from": "the Materials Project"}], "energy_above_that_mixture_meV_per_atom": 83}, "measured": ["Measured at an unlisted temperature: a = 6.193 Å, b = 8.578 Å, c = 8.868 Å, α = 111.03°, β = 109.97° and γ = 91.82° (Hou et al., CrystEngComm, 2011; COD 7205724). The relaxed volume is 4.3% smaller. In the measured cell, the relaxed fractional coordinates put every atom but H within 0.20 Å of its measured place, and every H within 0.25 Å. A measured place of H is often rough, above all where it was found with X-rays, which hardly see H and put it too near the atom that it is bonded to.", "Measured: volume 10.17 Å³/atom (293 K, diffraction)."], "notes_on_the_results": {"notes": ["DFT reaches this structure both by itself and after a learned potential has taken the relaxation's first steps. No distortion of lower symmetry was looked for, except any that an order of spins or orbitals brings, so the crystal may be unstable against one.", "The formation energy is relative to hcp Ho (taken without spin, though weak 5d moments would lower it by about 20 meV per atom), H₂ molecules, graphite and O₂ molecules.", "No moments survive from a start with parallel spins.", "The band gap is indirect, from the zone-boundary point k = (0.5, −0.5, 0) to the zone-boundary point k = (0, 0.5, 0). The least direct gap lies at the zone-boundary point k = (0, 0.5, 0). Here k is in the reciprocal axes of the conventional cell."]}, "run_times": {"relaxation_and_ground_state": ["The learned potential PET-OMat, first guess at the structure, which DFT may not use (40 atoms): 18 s on 4 vCPUs (AMD EPYC).", "Our DFT code, r²SCAN+rVV10 single point, 3 runs (40 atoms): from 13 s (36 k-points, spin-polarised) to 14 s (120 k-points) on 16 vCPUs (AMD EPYC), summing to 40 s.", "Our DFT code, r²SCAN+rVV10 relaxation, 2 runs (40 atoms): 21 s (24 k-points, 8 steps) and 25 s (36 k-points, 10 steps) on 16 vCPUs (AMD EPYC).", "Our DFT code, r²SCAN+rVV10 single point with band energies, 2 runs (40 atoms, 36 k-points): 12 s (bands at 37 k-points) and 23 s (bands at 113 k-points) on 16 vCPUs (AMD EPYC).", "Together these used 33 vCPU-minutes."]}}